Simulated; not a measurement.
{"material": "amorphous Sn₅₃Ga₂₆In₂₁ oxide", "family": "amorphous oxide semiconductors", "design": {"base": "Sn", "second": "In", "second_percent": 21, "third": "Ga", "third_percent": 26, "fourth": null, "fourth_percent": 0}, "nominal_atomic_percent": {"Ga": 9.4, "In": 7.59, "O": 63.83, "Sn": 19.17}, "method": "The learned potential PET-MAD-S 1.6 cooled 6 melts of about 100 atoms (starting temperature 3500 to 3900 K) at 78 to 86 K/ps, with its pressure corrected to DFT's, to 45% of their starting temperature, and then to 300 K in a few ps. r²SCAN+rVV10 then relaxed each glass's atoms and volume at 0 K. Springs kept the hot anions from pairing. So fast a quench leaves more disorder than a real glass has, and the composition may really crystallise or unmix. VASP then calculated the cells in r²SCAN+rVV10 at one k-point, without spin. A cell counts as relaxed if no force is over 0.15 eV/Å. A learned potential proposes how the ions follow a strain or a field, and directions in which it slides are pinned. That can leave one cell's modulus a fifth too high. The moduli are Voigt's averages, an upper bound. Neighbours are counted within 1.32 times the cation's usual distance to its three nearest anions, and their means are over the cations. The mean bond length averages each kind of bond's median. The formation energy is from the elements' crystals and molecules, whose runs had their own cutoff and k-meshes, with no correction. The electrons' responses are plain r²SCAN's. ε∞ is from our DFT code, by perturbation theory on a 3×3×3 mesh, with the cells as VASP had relaxed them. The ions' part of κ is VASP's, with Born charges from a finite field at one k-point. The spectrum is VASP's, of independent electrons on a 3×3×3 mesh, with the empty bands raised by HSE06's shift. Tauc's line is fitted where α is 30,000 to 200,000 per cm, and no gap is given where it ends well below the cells' lowest transitions. The index is at 633 nm, from our DFT code's ε∞, with that spectrum's dispersion.", "check_against_measurements": {"summary": "Against measurements on dense films and bulk glasses of oxides and oxynitrides, this method's mean error, and its root-mean-square error in a change, were: density 1% low and 5% (45 cases); Young's modulus 18% low and 21% (29 cases); index 1% high and 3% (34 cases); dielectric constant κ 3% low and 37% (76 cases); Tauc gap 13% low and 23% (31 cases, and 1 with no value). Over amorphous materials of all sorts, they were 1% high and 2% for 50 bond lengths, and 1% high and 13% for 53 coordination numbers. No formation energy or thermal conductivity was compared. Those cases had ε∞ from VASP's finite field at one k-point, so the index and κ with our DFT code's ε∞ haven't been compared with measurements.", "properties": {"density": {"bar": "met", "least_change_taken_as_resolved": "12%"}, "Young's modulus": {"bar": "missed, with an error in a change of 21% (23% among films), against a bar of 11% and 64% for predicting no change", "least_change_taken_as_resolved": "26%"}, "refractive index": {"bar": "missed, with an error in a change of 4.1% among films, against a bar of 3.5% and 19% for predicting no change", "least_change_taken_as_resolved": "7%"}, "dielectric constant κ": {"bar": "missed, with an error in a change of 37% (45% among films), against a bar of 15% and 90% for predicting no change", "least_change_taken_as_resolved": "57%"}, "mean bond length": {"bar": "missed, with an error in a change of 2.7% among films, against a bar of 2% and 22% for predicting no change", "least_change_taken_as_resolved": "4%"}, "mean coordination number": {"bar": "missed, with an error in a change of 13% (15% among films), against a bar of 10% and 69% for predicting no change", "least_change_taken_as_resolved": "17%"}}}, "density_g_per_cm3": {"mean": 6.356, "standard_error": 0.059, "cells": 6}, "youngs_modulus_gpa": {"mean": 117.638, "standard_error": 4.206, "cells": 6}, "refractive_index": {"mean": 2.109, "standard_error": 0.007, "cells": 4}, "static_dielectric_constant": {"mean": 14.759, "standard_error": 0.586, "cells": 4}, "mean_coordination": {"mean": 5.56, "standard_error": 0.039, "cells": 6}, "mean_bond_length_angstrom": {"mean": 2.049, "standard_error": 0.004, "cells": 6}, "formation_energy_ev_per_atom": {"mean": -1.815, "standard_error": 0.007, "cells": 6}, "reuss_lower_bound_on_youngs_modulus_gpa": 92.948, "neighbours": {"Ga": {"O": {"number": 4.842, "median_distance_angstrom": 1.91}}, "In": {"O": {"number": 5.933, "median_distance_angstrom": 2.163}}, "O": {"Ga": {"number": 0.724, "median_distance_angstrom": 1.91}, "In": {"number": 0.701, "median_distance_angstrom": 2.163}, "Sn": {"number": 1.727, "median_distance_angstrom": 2.061}}, "Sn": {"O": {"number": 5.772, "median_distance_angstrom": 2.061}}}, "notes_on_the_results": {"remarks": ["HSE06's highest filled and lowest empty levels at Γ, which may be a defect's, lie 2.37, 2.54, 2.47, 2.31 eV apart in the cells. It puts the six levels on each side of the gap 1.13 eV further apart, on average, than r²SCAN does.", "No Tauc gap is given, since the fitted line ends below the cells' lowest transitions.", "The cells' own indices are 2.097, 2.101, 2.113, 2.127, and those cells' mean density is 6.446 g/cm³."]}, "run_times": ["r²SCAN response to a field in our DFT code, 4 runs (97 to 102 atoms): 25 to 30 s each on one H100."]}